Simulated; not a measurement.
{"formula": "BaNiF4", "space_group": "Cmc2_1", "property": "relaxed structure and ground state", "method": {"name": "PBE+U (U = 6.2 eV on Ni)", "program": "dft", "in_general": "The crystal is relaxed with density functional theory in a plane-wave PAW code, using PBE+U, with spin. That is PBE, a GGA functional, with Dudarev's U of 2.4 eV on V, 2.8 eV on Cr, 3.9 eV on Mn, 3.5 eV on Fe, 3.32 eV on Co, 6.2 eV on Ni, 4.38 eV on Mo and 6.2 eV on W. DFT starts from a learned potential's guess (PET-MAD or PET-OMat) where that lies near the starting structure, and from the starting structure too where the guess goes far. A few collinear magnetic orders are tried wherever a moment survives, and the relaxation keeps the starting symmetry unless such an order, or an order of the orbitals, lowers it. All this is at 0 K, for perfectly ordered crystals, without zero-point energy, spin–orbit coupling or long-range dispersion forces. Each U acts on the metal's d orbitals, made orthogonal to its neighbours' orbitals. The values are those that Wang et al. use (2021, Sci. Rep. 11, 15496), but we refitted V's, Cr's and Fe's to measured enthalpies, since theirs act on other orbitals and are too strong on these. With a U the d electrons can settle in several states, so the DFT code searches for the lowest within the cell. Where its orbitals have less symmetry than the crystal, the atoms are free to follow.", "caveats": ["The reference energies of O₂, F₂, Cl₂ and each metal with a U, and most values of U, were fitted to measured formation enthalpies, which may have included this crystal's."]}, "structure": {"cell": {"a": 4.205, "b": 14.91, "c": 5.91}, "sites": [["Ba", "4a", 0, 0.1492, 0], ["Ni", "4a", 0, 0.4141, 0.0445], ["F", "4a", 0, 0.0807, 0.5575], ["F", "4a", 0, 0.3016, 0.236], ["F", "4a", 0, 0.3376, 0.768], ["F", "4a", 0, 0.4703, 0.3685]], "relaxed_in": "PBE+U (U = 6.2 eV on Ni)", "starting_structure": "a measured one from the Crystallography Open Database", "before_relaxation": {"space_group": "Cmc2_1", "cell": {"a": 4.159, "b": 14.492, "c": 5.808}, "sites": [["Ba", "4a", 0, 0.1458, 0], ["Ni", "4a", 0, 0.4122, 0.0363], ["F", "4a", 0, 0.0798, 0.5411], ["F", "4a", 0, 0.302, 0.2384], ["F", "4a", 0, 0.3329, 0.7665], ["F", "4a", 0, 0.4757, 0.3497]]}}, "values": {"volume_Å3_per_atom": 15.44, "density_g_per_cm3": 4.88, "formation_energy_eV_per_atom": -3.269, "band_gap_eV": 5.41, "least_direct_gap_eV": 5.41, "magnetic_order": "antiferromagnetic", "net_spin_moment_μB_per_formula_unit": 0.0, "largest_atomic_spin_moment_μB": 1.74}, "measured": ["Measured at an unlisted temperature: a = 4.159 Å, b = 14.492 Å and c = 5.808 Å (Kim et al., Journal of the American Chemical Society, 2010; COD 4103705). The relaxed volume is 5.8% larger. In the measured cell, the relaxed fractional coordinates put every atom within 0.11 Å of its measured place."], "notes_on_the_results": {"notes": ["Relaxed BaNiF₄: space group Cmc2_1, 12 atoms in the primitive cell, 15.44 Å³ per atom, 4.88 g/cm³", "Neighbours: Ba has 11 F at 2.64 to 3.45 Å [2 more F at 4.03 Å]. Ni has 6 F at 1.99 to 2.11 Å [NiF₆ octahedron, angles 80 to 97°]. F1 has 2 Ni at 2.11 Å (174° apart) and 3 Ba (1 at 2.81, 1 at 3.44 and 1 at 3.45 Å). F2 has 1 Ni at 2.02 Å and 3 Ba (1 at 2.67 and 2 at 2.72 Å). F3 has 1 Ni at 1.99 Å and 3 Ba (2 at 2.64 and 1 at 3.13 Å). F4 has 2 Ni at 2.01 and 2.09 Å (145° apart) and 2 Ba at 2.86 Å. The shortest Ba–Ni distance is 3.54 Å and Ni–Ni 3.91 Å.", "Formation energy: −3.269 eV per atom, from bcc Ba (space group Im-3m), Ni's fitted energy and F₂'s fitted energy.", "Magnetism: antiferromagnetic, with no net moment. Spins are opposed in all of the Ni–Ni pairs at 3.91 Å and in all at 4.20 Å. The spins form alternating (112) layers, 2.4 Å apart. The pairs that F bridges at over 140° are Ni–F–Ni at 3.91 Å (145°) and 4.20 Å (174°), all opposed. The moments within atomic spheres, whose radii are about 0.4 of each atom's shortest bond and so grow with it, are Ni ±1.74 μB.", "This is the lowest state found from nine collinear starts. On the structure relaxed from parallel spins, rougher runs with fewer k-points give the states these energies in meV per Ni, by the share of Ni–Ni pairs that are opposed: this order (all at 3.91 Å, all at 4.20 Å and half at 6.09 Å), −20; half at 3.91 Å, all at 4.20 Å and half at 6.09 Å, −17.2; none at 3.91 Å, all at 4.20 Å and half at 6.09 Å, −14.3; all at 3.91 Å, none at 4.20 Å and none at 6.09 Å, −6.4; parallel, 0. With the full k-points, and relaxed only where that promised a gain, this state lies 20 meV per Ni below parallel spins. This order promised next to none, so its structure is the one to which the parallel start relaxed. The list leaves out further states, from −6.4 up.", "Occupations of the d shells' natural orbitals, out of 1 for each spin, with U = 6.2 eV on Ni: Ni, majority 1.00 × 5 and minority 1.00 × 3, 0.10, 0.09.", "Band gap (PBE+U): 5.41 eV, direct. That is in the zone of the magnetic cell, which is twice as large as the crystal's primitive cell and folds its bands."]}, "run_times": {"this_calculation": ["PBE+U single point, 14 runs: from 8 s (12 atoms, 36 k-points, light settings) to 68 s (12 atoms, 240 k-points, spin-polarised) on 4 vCPUs, summing to 5.2 min.", "PBE+U single point (24 atoms, 120 k-points, spin-polarised): 23 s on 16 vCPUs (AMD EPYC).", "PBE+U relaxation (12 atoms, 48 k-points, spin-polarised, 6 steps): 26 s on 4 vCPUs (AMD EPYC).", "PBE+U single point with band energies, 2 runs (24 atoms, 120 k-points, spin-polarised): 46 s (bands at 85 k-points) and 2.3 min (bands at 21 k-points) on 16 vCPUs.", "Together these used 78 vCPU-minutes."]}}